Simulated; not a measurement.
{"formula": "RbFeMo2O8", "space_group": "P-3m1", "property": "the electronic and static permittivities, Born charges and optical vibrations at Γ", "method": {"name": "the dielectric response, starting from the crystal as relaxed in HSE06", "program": "our DFT code", "as_run": ["Our DFT code calculated the response to a field and the vibrations at Γ by perturbation theory in HSE06, for the relaxed crystal, in its magnetic order and averaged over that order's domains. The force constants come from a coarser k-mesh than usual, on which soft polar vibrations come out too soft."], "in_general": "Perturbation theory gives the electronic permittivity and, except in most magnets, the Born charges. Where it can't take the ground state's functional, another stands in. Harmonic vibrations give the ions' part. Against measurements, r²SCAN's electronic permittivity was typically 5% off (HSE06's 2%), at worst 31% high or 66% low, and the top frequency 3%. Across 120 crystals, r²SCAN's static permittivity was typically 4% off below 20, and 21% above. Our DFT code gives the electrons' response and force constants. A repeat uses VASP. Our own scripts take slopes where runs give only forces or Berry phases, impose symmetry and sum rules, find the modes, and apply Gonze and Lee's formulas."}, "caution": "Some of these results are doubtful; see the notes after them.", "values": {"electronic_permittivity": null, "static_permittivity": null, "refractive_index": null, "birefringence": null, "lowest_optical_vibration_at_Γ_in_cm⁻¹": null, "highest_vibration_at_Γ_without_the_longitudinal_shift_in_cm⁻¹": null, "highest_vibration_at_Γ_with_the_longitudinal_shift_in_cm⁻¹": null}, "structure": {"cell": {"a": 5.695, "c": 7.702}, "sites": [["Rb", "1a", 0, 0, 0], ["Fe", "1b", 0, 0, 0.5], ["Mo", "2d", "1/3", "2/3", 0.276], ["O", "2d", "1/3", "2/3", 0.0544], ["O", "6i", 0.163, 0.837, 0.3469]], "relaxed_in": "HSE06", "starting_structure": "a calculated one from the Materials Project"}, "notes_on_the_results": {"notes": ["Our DFT code calculated the response to a field and the vibrations at Γ by perturbation theory in HSE06, for the relaxed crystal, in its magnetic order and averaged over that order's domains. The force constants come from a coarser k-mesh than usual, on which soft polar vibrations come out too soft.", "This tool's values are printed only as calculated, and are too unsure to count as results. It has a soft vibration that may be polar, which may need a finer k-mesh than is used for a cell of this size.", "Electronic permittivity ε∞, with the ions held: 3.25 in the plane of a and b and 2.88 along c, with a mean of 3.13. Well below the gap and above the vibrations, the mean gives a refractive index of 1.769, and the birefringence is 0.106, with the lower index for a field along c.", "Born charges in e, as means over directions: Rb +1.28, Fe +5.21 (principal values +4.12, +5.75 and +5.75), Mo +4.41 (principal values +3.85, +4.69 and +4.69), O1 −1.35 (principal values −2.75, −0.64 and −0.64), O2 −2.10 (principal values −4.66, −0.83 and −0.82).", "Static permittivity, with the ions free and the cell held: 10.7 in the plane of a and b and 6.08 along c, with a mean of 9.17. Of the 6.04 that the ions add to the mean, 2.88 comes from the vibration at 226 cm⁻¹ (kinetic energy 77% Fe and 20% O), 0.87 from that at 808 cm⁻¹ (79% O and 21% Mo) and 0.64 from that at 53 cm⁻¹ (80% Rb). The polar vibrations' mean frequency, weighted by what each adds and taken over inverse squares, is 125 cm⁻¹.", "Optical vibrations at Γ, without the longitudinal shift, run from 32 to 1012 cm⁻¹, and number 33. The lowest one's kinetic energy is 100% O, and the highest one's 100% O. With the field that a long polar wave brings, the polar vibrations reach 1004 cm⁻¹ at most, so the highest frequency is still the 1012 of one that isn't polar."], "on_the_method": {"caveats": ["This tool's values are printed only as calculated, and are too unsure to count as results. It has a soft vibration that may be polar, which may need a finer k-mesh than is used for a cell of this size."]}}, "run_times": {"this_calculation": ["Our DFT code, HSE06 DFPT Γ-point phonons with their ground state (24 atoms, 12 k-points, spin-polarised): 73 min on 32 vCPUs (AMD EPYC).", "Our DFT code, HSE06 single point (24 atoms, 12 k-points, spin-polarised): 59 s on 16 vCPUs (Intel Xeon).", "Our DFT code, HSE06 DFPT permittivity and Born charges with their ground state (24 atoms, 12 k-points, spin-polarised): 11 min on 32 vCPUs (AMD EPYC).", "Together these used 45 vCPU-hours."]}}